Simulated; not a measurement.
{"material": "A free film of monoclinic (P2₁/c) HfO2 with (-111) faces, 2 layers of cations thick, with its lattice free, bare", "series": ["A free film of monoclinic (P2₁/c) HfO2 with (-111) faces, 2 layers of cations thick, bare. What changes is the strain.", "A free film of monoclinic (P2₁/c) HfO2 with (-111) faces, with its lattice free, bare. What changes is the thickness.", "A free film of a compound in the phase monoclinic (P2₁/c) with (-111) faces, 2 layers of cations thick, with its lattice free, bare. What changes is the compound.", "A free film of HfO2 with faces that come from the fluorite cube's {111}, 2 layers of cations thick, with its lattice free, bare. What changes is the phase and its face."], "method": "Plane-wave PAW DFT in VASP 6.6.1, with static nuclei and a 600 eV cutoff, on a neutral periodic film of Hf8O16 with 14 Å of vacuum and a dipole correction. It was cut from the crystal's r²SCAN+rVV10 structure (indexed on a cell of 5.087, 5.183 and 5.249 Å at 90.0°, 99.3° and 90.0°), with a face of 6.693 × 7.262 Å at 63.7°. Energies are on a 1×2 k-mesh that is shifted off Γ. Levels are on a 2×2 one with Γ, which can miss a band's edge, and so are HSE06's energies, as differences from r²SCAN+rVV10's. One-shot HSE06 is HSE06's energy and levels on r²SCAN+rVV10's orbitals, without self-consistency. There is no vibrational energy, substrate or electrode. It began as the film that was found at that lattice with the help of the learned potential PET-MAD, whose search is in its own record, and r²SCAN+rVV10 then relaxed its atoms and its face's cell, with steps from PET-MAD. Areas are those before that, and its bonds are compared with the crystal's with that strain undone. Every atom was free, with no symmetry. The other functionals' values are single points on that structure and on its crystal's. By our own marks, a film keeps its phase if at most a twentieth of its middle layers' bonds break, as few are new, and as vectors they lie within 0.42 Å of the crystal's on average. A bond that moves by over 1.2 Å counts as broken.", "known_errors": ["r²SCAN+rVV10's bare surface energies, as means over Wulff shapes, against 17 measured on oxides, nearly all by calorimetry on powders: 28% off on average (our mark is 25%), and 7 are too large in size; the changes between them are 79% off (mark 50%), and 37 of 49 go the right way. This missed our marks. The measurements disagree too: monoclinic ZrO2 has 3.45 J/m² by its heat of solution (Radha et al., 2009), and 1.93 by that of adsorbing water (Drazin and Castro, 2015).", "r²SCAN+rVV10's shifts of the outer atoms, against 18 from diffraction on TiO2, Al2O3, MgO and ZnO: 64% off on average (our mark is 40%), and 12 are too large in size; 16 of 18 have the right sign. This missed our marks.", "The crystals' ionisation energies in HSE06, one-shot or self-consistent, against 9 from photoemission on oxides and GaN: 7% off on average (our mark is 10%), and 3 are too large in size; the changes between them are 71% off (mark 50%), and 24 of 27 go the right way. This missed our marks.", "A search with twice the effort, from another seed, found a lower form, by over 0.02 J/m², in 0 of 40 bare films that keep their phase. The largest gain was 0.00 J/m², or 0% of their mean surface energy.", "The records give the forms so found, but a film with no such start may have missed as much.", "In PBEsol, Quantum ESPRESSO's energies for each area differ from VASP's by 1.1% on average, in 82 of our bare films.", "On average over the 348 of our bare HfO2 films that had both, one-shot HSE06 differs from self-consistent HSE06 by 0.3% in the energy for each area, +0.05 eV (+0.6%) in the ionisation energy and +0.13 eV (+2.5%) in the gap.", "Another code, our DFT code, with its own PAW files, puts the polar, antipolar and tetragonal crystals' r²SCAN+rVV10 energies over the monoclinic's within 2.1 meV per cation of VASP's, and within 3.5%."], "thickness_at_the_crystal's_density_nm": 0.63, "r²SCAN+rVV10_phase": "Of the 34 bonds that its middle has as cut, it has broken 0, and it has made 0 new. As vectors they lie 0.36 Å from the crystal's. The coordination there is 6.0. So it keeps its phase.", "energies": {"about": "The film's energy over that of its crystal, for the area of its two faces, so it's their mean.", "surface_energy_J_per_m2": {"r²SCAN+rVV10": 1.374, "r²SCAN": 1.165, "PBEsol": 1.078, "LDA": 1.251, "one-shot HSE06": 1.027, "HSE06": 1.024, "spread_as_percent_of_the_main_value": 25}, "the_compound's_usual_phase": "monoclinic (P2₁/c)", "the_film's_energy_over_that_phase's_crystal_meV_per_cation": {"r²SCAN+rVV10": 933.8, "r²SCAN": 791.7, "PBEsol": 732.7, "LDA": 850.5, "one-shot HSE06": 698.3, "HSE06": 696.2}}, "r²SCAN+rVV10_stress": {"principal_strains_percent": [-2.32, -3.26], "energy_gained_by_freeing_the_lattice_meV_per_cation": 57.0}, "levels_eV": {"the_top's_vacuum_over_the_bottom's": {"r²SCAN+rVV10": 0.0, "r²SCAN": 0.0, "PBEsol": 0.0, "LDA": 0.0, "HSE06": 0.0}, "about_the_edges": "Against the vacuum beside each face. The film's own edges are its last filled and first empty levels, wherever in the film they lie. The crystal's edges are those of the bulk, placed by the mean potential at the middle layers' cations, so they leave out surface states and confinement.", "the_film's_own_edges": {"r²SCAN+rVV10": {"top": {"ionisation_energy": 7.22, "electron_affinity": 2.4}, "bottom": {"ionisation_energy": 7.22, "electron_affinity": 2.4}, "gap": 4.82}, "one-shot HSE06": {"top": {"ionisation_energy": 7.98, "electron_affinity": 1.98}, "bottom": {"ionisation_energy": 7.97, "electron_affinity": 1.98}, "gap": 5.99}, "HSE06": {"top": {"ionisation_energy": 7.94, "electron_affinity": 2.07}, "bottom": {"ionisation_energy": 7.93, "electron_affinity": 2.07}, "gap": 5.86}}, "the_crystal's_edges": {"r²SCAN+rVV10": {"top": {"ionisation_energy": 7.24, "electron_affinity": 2.68}, "bottom": {"ionisation_energy": 7.24, "electron_affinity": 2.68}, "gap": 4.56}, "one-shot HSE06": {"top": {"ionisation_energy": 7.97, "electron_affinity": 2.22}, "bottom": {"ionisation_energy": 7.97, "electron_affinity": 2.22}, "gap": 5.75}, "HSE06": {"top": {"ionisation_energy": 7.94, "electron_affinity": 2.29}, "bottom": {"ionisation_energy": 7.94, "electron_affinity": 2.29}, "gap": 5.65}}}, "r²SCAN+rVV10_structure": {"about": "Coordinations are Hoppe's effective ones, with their weighted bond lengths. An anion's charge is Bader's, with its hydrogens'. A face's anions are those down to 1.2 Å under its outer layer of cations.", "space_group_within_0.05_A": "P-1", "its_cut_leaves_two_like_faces": true, "the_crystal": {"coordination": 6.8, "bond_A": 2.125, "bader_charge_e": 2.65, "anions": ["4 O on 3 cations at 2.08 Å, -1.30 e", "4 O on 4 cations at 2.19 Å, -1.35 e"]}, "layers_of_cations_from_the_top": {"coordination": [6.0, 6.0], "bond_A": [2.093, 2.093], "bader_charge_e": [2.62, 2.62]}, "spacings_between_them_A": [3.222], "their_changes_from_the_crystal's_percent": [2.8], "each_face's_anions_and_any_foreign_ones_inside": {"top": ["1 O on 2 cations at 1.96 Å, -1.21 e", "4 O on 3 cations at 2.11 Å, -1.33 e", "2 O on 4 cations at 2.16 Å, -1.34 e"], "bottom": ["1 O on 2 cations at 1.96 Å, -1.21 e", "4 O on 3 cations at 2.11 Å, -1.33 e", "2 O on 4 cations at 2.16 Å, -1.34 e"]}, "cell_A": [[6.5, 0.031, 0.0], [3.158, 6.348, 0.0], [0.0, 0.0, 19.7]], "fractional_positions": {"O": "0.6758 0.3419 0.6458; 0.0781 0.4470 0.6267; 0.6031 0.9560 0.6205; 0.0551 0.9816 0.6034; 0.3101 0.6040 0.5726; 0.7262 0.6282 0.5441; 0.2620 0.1568 0.5344; 0.6675 0.2200 0.5197; 0.9705 0.7633 0.4803; 0.3761 0.8265 0.4656; 0.9119 0.3550 0.4559; 0.3279 0.3794 0.4275; 0.5829 0.0017 0.3965; 0.0349 0.0273 0.3795; 0.5600 0.5363 0.3733; 0.9623 0.6413 0.3542", "Hf": "0.4389 0.2915 0.5999; 0.9510 0.7477 0.5829; 0.9022 0.3036 0.5742; 0.3963 0.8448 0.5701; 0.2417 0.1385 0.4299; 0.7359 0.6797 0.4257; 0.6870 0.2356 0.4171; 0.1991 0.6918 0.4001"}}, "run_times": ["a crystal's r²SCAN+rVV10 relaxation in VASP, with steps from PET-MAD, 3 runs (12 to 24 atoms): 415 to 482 s each on 16 vCPUs (AMD EPYC).", "a search of the faces with the learned potential PET-MAD, 2 runs (24 atoms): 118 to 184 s each on 16 vCPUs (AMD EPYC, Intel Xeon).", "a film's r²SCAN+rVV10 relaxation in VASP, with steps from PET-MAD, 2 runs (24 atoms): 523 to 1,870 s each on 8 vCPUs (AMD EPYC, Intel Xeon).", "relaxations with the learned potential PET-MAD (24 atoms): 33 s on 8 vCPUs (AMD EPYC).", "a film's single points in VASP, in r²SCAN+rVV10, r²SCAN, PBEsol and the LDA, with Bader's charges by critic2 (24 atoms): 449 s on 8 vCPUs (AMD EPYC).", "a film's one-shot HSE06 single point in VASP, after one in r²SCAN+rVV10 (24 atoms): 199 s on 16 vCPUs (AMD EPYC).", "a film's HSE06 single point in VASP, after one in r²SCAN+rVV10 (24 atoms): 1,023 s on 16 vCPUs (Intel Xeon).", "a crystal's single points in VASP, in r²SCAN+rVV10, r²SCAN, PBEsol and the LDA, with Bader's charges by critic2 (12 atoms): 213 s on 8 vCPUs (AMD EPYC).", "a crystal's one-shot HSE06 single point in VASP, after one in r²SCAN+rVV10, 2 runs (12 atoms): 135 to 283 s each on 8 vCPUs (AMD EPYC).", "a crystal's HSE06 single point in VASP, after one in r²SCAN+rVV10, 2 runs (12 atoms): 583 to 653 s each on 32 vCPUs (AMD EPYC, Intel Xeon).", "a crystal's single points in VASP, in r²SCAN+rVV10, r²SCAN, PBEsol and the LDA, with Bader's charges by critic2 (12 atoms): 176 s on 16 vCPUs (AMD EPYC).", "a crystal's r²SCAN+rVV10 relaxation in VASP, with steps from PET-MAD, 6 runs (12 atoms): 264 to 519 s each on 8 vCPUs (AMD EPYC)."]}